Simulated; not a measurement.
{"formula": "Ba2MgIr2Ga", "space_group": "Ibam", "property": "Mössbauer parameters", "of": {"nucleus": "193Ir"}, "method": {"name": "r²SCAN", "program": "dft", "known_error": "These runs use's own PAW data, which differ from the ground state's."}, "notes": ["Spin–orbit coupling is left out, which can move the gradients at and beside Ir. In our tests it moved some heavy elements' by next to nothing, and Bi's in Bi₂Se₃ by over half.", "Where the asymmetry is near 1, the signs and Vzz's axis say little."], "values": {"sites": {"Ir": {"isomer_shift_mm_per_s": 1.54, "quadrupole_splitting_mm_per_s": -1.09, "Vzz_1e21_V_per_m2": -6.29, "asymmetry": 0.87, "Vzz_axis": "at 40° to its shortest bond (to Ga)"}}}, "structure": {"cell": {"a": 6.121, "b": 15.912, "c": 6.226}, "sites": [["Ba", "8j", 0.2478, 0.3318, 0], ["Mg", "4a", 0, 0, 0.25], ["Ir", "8j", 0.228, 0.5906, 0], ["Ga", "4b", 0.5, 0, 0.25]], "relaxed_in": "r²SCAN", "starting_structure": "a calculated one from the Alexandria database"}, "ground_state": {"method": "r²SCAN", "program": "dft", "energy_above_hull_meV_per_atom": 66, "magnetic_order": "none"}, "notes_on_the_results": {"notes": ["The parameters are for atoms at rest. Velocities are for the γ ray of 73 keV. The splitting has the sign of eQVzz, for the ground level's tabulated quadrupole moment Q of +751 mb (Stone, IAEA, INDC(NDS)-0833, 2021).", "At Ir, a coarser mesh of k-points changes the quadrupole splitting by 0.07 mm/s.", "By Löwdin's projections in the DFT code, Ir's d orbitals hold 8.40 electrons, and dxy + dx²−y² − (dxz + dyz)/2 − dz² is +0.07, with z along the axis of Vzz. These counts move charge from anions to cations, so they compare only between sites with like neighbours, and to about 0.03 electron. A positive imbalance makes Vzz more positive, but uneven p orbitals, which aren't counted, often outweigh it.", "The isomer shift is against Ir metal, from the density at the nucleus by a straight line that is fitted to the measured shifts of 7 sites. So few sites make the known error itself unsure, and five of them are complex ions, which we calculated in salts of our own choice."]}, "run_times": {"this_property": ["r²SCAN single point with electric field gradients (12 atoms, 768 k-points): 2.5 min on 4 vCPUs (Intel Xeon).", "r²SCAN single point with electric field gradients on a coarser k-mesh as a check (12 atoms, 288 k-points): 24 s on 4 vCPUs (Intel Xeon).", "r²SCAN single point (12 atoms, 288 k-points): 15 s on 16 vCPUs (AMD EPYC).", "Together these used 16 vCPU-minutes."]}}